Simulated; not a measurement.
{"defect": "a vacancy of Ga", "place": "1.6 Å into the Al₀.₅Ga₀.₅N from interface 1, the Ga face, (0001), of GaN under Al₀.₅Ga₀.₅N", "stack": "Al₀.₅Ga₀.₅N on GaN(0001)", "series": ["the Ga vacancy in a stack of Al₀.₅Ga₀.₅N on GaN(0001), by its depth at interface 1, the Ga face, (0001), of GaN under Al₀.₅Ga₀.₅N"], "model": "The clean cell has 320 atoms and is 12.7 × 11.0 Å in the plane. It repeats 13 Å of GaN and 13 Å of Al₀.₅Ga₀.₅N, with no vacuum. The cell is a coherent (0001) superlattice of 13 Å of GaN and 13 Å of Al₀.₅Ga₀.₅N, with GaN's r²SCAN lattice constant in the plane (a = 3.184 Å). The Al₀.₅Ga₀.₅N is stretched by 1.3%. An alloy is ordered, so that each site's four neighbours have their sublattice's mean composition, and its band edges differ somewhat from a random one's. The stack has no carriers to screen its interfaces' polarisation charges, so each layer has a field, and there is no electron gas. It was built from the ideal lattices, and r²SCAN relaxed its atoms and its period.", "method": "Plane-wave PAW DFT in our DFT code, with waves that fade out about a cutoff of 510 eV and end at 561, the one k-point (¼, ¼, ¼) and 0.01 eV of Gaussian smearing. The meta-GGA r²SCAN and the screened hybrid HSE06 each relaxed all the atoms, at a fixed lattice. The learned potential PET-MAD, which knows no charge, relaxed 86 starts near this site and proposed 30 forms. Rough neutral single points, and then the relaxed states' orbitals, suggested which charges could be stable with the Fermi level between about -0.3 and 3.8 eV on HSE06's scale below. No charge past ±4 was tried, nor past ±2 in a cell that differs from the clean one only by an O atom or an added H. r²SCAN relaxed the likeliest forms, and some that were built by rule, with the charge +4, +3, +2, +1, 0, −1, −2 or −3. In each charge that it held, it also relaxed any new form among the lowest two that another learned potential found from those forms and 32 or more distortions. That search had two rounds, whose starts and forms are counted together, repeats included. The second had more and other distortions, and handed up to twice as many forms to r²SCAN. HSE06 relaxed the lowest of them and further starts, with the charge +3, +2, +1, 0, −1, −2 or −3. Each charge's lowest state was then solved again, in every functional, with a free spin and a search for lower electronic states. A charge counts only if it stays at the defect. Its periodic images are removed by this study's own solution of Komsa and Pasquarello's model, with a Gaussian charge and a fitted dipole between layers of calculated permittivity, lined up at the far atoms. As a check, HSE06 relaxed each state again in a cell of twice the area, without that search. A layer's band edges are calculated apart, in the same functional on a k-mesh, and lined up by the potential at its inner atoms. They are the bulk material's, and lack a thin layer's confinement, though a monolayer's are those of the lone sheet. A crystal's have r²SCAN's shift from spin–orbit coupling, which nothing else has, and a glass's lie in the tails of its bands. No energy has vibrations or temperature.", "known_errors": "Against 10 measured levels of dangling bonds at Si and SiC under SiO₂, HSE06 was 0.58 eV off on average (28% of the gap). That failed our check, as it did no better between like cases than predicting no change. On Si its +1/0 levels were on average 0.31 eV too low (28%), and its 0/−1 levels 0.13 eV too high (12%). On SiC those of a C adatom over a second-layer C, which may not be the measured centre, were 2.01 eV too high (62%). Against 46 measured levels of main-group defects in bulk crystals, placed in the middle of such stacks' channels, HSE06 gave a value for 43, and was 0.13 eV off on average (7% of the gap). That missed our marks, but beat predicting no change between like cases. Against 24 measured levels of transition metals placed likewise, HSE06 was 0.18 eV off on average (13% of the gap). That passed our check. Against 7 measured valence offsets of heterojunctions, HSE06 was 0.12 eV off on average (23% of their size). That missed our marks, but beat predicting no change between like cases. HSE06's isotropic hyperfine couplings were a median of 22% from 9 measured ones. That missed our marks, but beat predicting no change between like cases. A 4×4 k-mesh moved r²SCAN's formation energies of seven defects by up to 0.03 eV (about 1%) in a stack on Si that is 12 Å wide, and a Si vacancy's by 0.18 eV (about 5%) in one of 11 Å. The search for forms had one round unless the method says two, and it can miss a lower one, above all in a glass. After one round, a harder search put some charge over 0.1 eV lower in r²SCAN in 18 of 70 random defects, by 0.55 eV on average (19% of those formation energies) and up to 1.3. After two, a third round did so in 8 of 50 others, by 0.47 eV on average (23% of those formation energies) and up to 1.0. A state with fewer than two unpaired electrons had our DFT code's light search for lower electronic states, and its standard one lowered none of 180 such states. In 139 defects, VASP's r²SCAN levels on the same structures differed by 0.02 eV on average (0.8% of the first layer's HSE06 gap).", "notes": ["In HSE06's charge +3 and +2 a neighbouring N has moved into the vacant site and left its own, which makes another defect. So a level between such a charge and another joins two different defects.", "HSE06's charge +1 has opposed spins, and is a broken-symmetry state."], "conventions": "Edges, levels and orbitals count from each functional's own valence edge of GaN, where that layer comes nearest to the defect. A formation energy has the Fermi level there, and exchanges atoms with α-Ga. A solid element has its r²SCAN structure, a dense k-mesh, and no spin unless it's Cr, Mn, Fe, Co or Ni. A hybrid's energy for a metal is a doubtful zero, as the program often warned there of an unstable state, and its search lowered Co and Ni by 0.1 to 0.3 eV an atom. Atoms keep their numbers in the clean stack. The near atoms' places count from the defect's centre, with z across the layers. Each is at its periodic image nearest that, so a bond may cross the cell's edge. An IAO charge is an atom's charge in our DFT code's intrinsic atomic orbitals. A distortion includes any shift of whole layers against each other, which so small a cell can exaggerate.", "the_site_in_the_clean_stack_in_HSE06": {"atoms": [{"atom": "Ga187", "bonds_angstrom": ["N 1.955", "N 1.955", "N 1.959", "N 1.968"], "bond_angles_degrees": [108.0, 108.0, 108.5, 109.0, 111.6, 111.6], "iao_charge": 0.84}], "distances_between_its_neighbours_angstrom": [3.17, 3.17, 3.18, 3.19, 3.24, 3.24]}, "band_edges_eV": {"HSE06": {"GaN": {"valence": 0.0, "conduction": 3.21}, "Al₀.₅Ga₀.₅N": {"valence": -0.32, "conduction": 3.82}}, "HISS": {"GaN": {"valence": 0.0, "conduction": 4.06}, "Al₀.₅Ga₀.₅N": {"valence": -0.36, "conduction": 4.7}}, "TASK": {"GaN": {"valence": 0.0, "conduction": 3.11}, "Al₀.₅Ga₀.₅N": {"valence": -0.33, "conduction": 3.84}}, "r²SCAN": {"GaN": {"valence": 0.0, "conduction": 2.36}, "Al₀.₅Ga₀.₅N": {"valence": -0.32, "conduction": 3.04}}, "G₀W₀ from HSE06, in the bulk crystal, on HSE06's scale, with no like correction to the defect's levels": {"known_error": "G₀W₀'s edges aren't shown to be better than the hybrids'. It has no vertex terms or vibrations, its gap of Si is 1.41 eV, or 26% over the 1.12 measured at room temperature, and a start from r²SCAN made seven crystals' gaps 6 to 15% narrower.", "GaN": {"valence": -0.8, "conduction": 3.11}, "Al₀.₅Ga₀.₅N": {"valence": -1.19, "conduction": 3.8}}}, "lowest held charges as the Fermi level rises through the gap of GaN": {"HSE06": ["+3", "0", "−1", "−2", "−3"], "HISS": ["+3", "+1", "0", "−1", "−2", "−3"], "TASK": ["0", "−1", "−2", "−3"], "r²SCAN": ["0", "−1", "−2", "−3"]}, "charge_transition_levels": [{"charges": "+3/+2", "eV": {"HSE06": 0.94, "HISS": 1.28, "TASK": 0.36, "r²SCAN": 0.32}, "against GaN": {"in the gap": ["HSE06", "HISS", "TASK", "r²SCAN"]}, "in_HSE06": {"both_charges_can_be_the_lowest": false, "mass_weighted_distortion_angstrom_root_u": 4.1, "note": "The two charges differ in their bonds, so the distortion and any relaxation energy include that rebonding, which may have a barrier.", "from the edges of GaN, eV": {"over_valence": 0.94, "under_conduction": 2.28}, "from the edges of Al₀.₅Ga₀.₅N, eV": {"over_valence": 1.26, "under_conduction": 2.89}, "at the fixed atoms of charge +3": {"vertical_level_eV": 2.02, "relaxation_energy_eV": 1.09}, "at the fixed atoms of charge +2": {"vertical_level_eV": -0.17, "relaxation_energy_eV": 1.11}, "eV in a cell of twice the area": 0.93}}, {"charges": "+3/0", "eV": {"HSE06": 0.73, "HISS": 1.0, "TASK": -0.03, "r²SCAN": -0.03}, "against GaN": {"in the gap": ["HSE06", "HISS"], "under the valence edge": ["TASK", "r²SCAN"]}, "in_HSE06": {"both_charges_can_be_the_lowest": true, "mass_weighted_distortion_angstrom_root_u": 11.2, "note": "The two charges differ in their bonds, so the distortion and any relaxation energy include that rebonding, which may have a barrier.", "from the edges of GaN, eV": {"over_valence": 0.73, "under_conduction": 2.49}, "from the edges of Al₀.₅Ga₀.₅N, eV": {"over_valence": 1.05, "under_conduction": 3.1}, "eV in a cell of twice the area": 0.7}}, {"charges": "+2/+1", "eV": {"HSE06": 0.61, "HISS": 0.35, "TASK": -0.41, "r²SCAN": -0.38}, "against GaN": {"in the gap": ["HSE06", "HISS"], "under the valence edge": ["TASK", "r²SCAN"]}, "in_HSE06": {"both_charges_can_be_the_lowest": false, "mass_weighted_distortion_angstrom_root_u": 10.6, "note": "The two charges differ in their bonds, so the distortion and any relaxation energy include that rebonding, which may have a barrier.", "from the edges of GaN, eV": {"over_valence": 0.61, "under_conduction": 2.6}, "from the edges of Al₀.₅Ga₀.₅N, eV": {"over_valence": 0.93, "under_conduction": 3.21}, "at the fixed atoms of charge +2": {"vertical_level_eV": 2.54, "relaxation_energy_eV": 1.93}, "eV in a cell of twice the area": 0.52}}, {"charges": "+1/0", "eV": {"HSE06": 0.63, "HISS": 1.37, "TASK": -0.04, "r²SCAN": -0.04}, "against GaN": {"in the gap": ["HSE06", "HISS"], "under the valence edge": ["TASK", "r²SCAN"]}, "in_HSE06": {"both_charges_can_be_the_lowest": false, "mass_weighted_distortion_angstrom_root_u": 1.4, "from the edges of GaN, eV": {"over_valence": 0.63, "under_conduction": 2.58}, "from the edges of Al₀.₅Ga₀.₅N, eV": {"over_valence": 0.95, "under_conduction": 3.19}, "at the fixed atoms of charge +1": {"vertical_level_eV": 1.0, "relaxation_energy_eV": 0.37}, "at the fixed atoms of charge 0": {"vertical_level_eV": 0.26, "relaxation_energy_eV": 0.37}, "eV in a cell of twice the area": 0.63}}, {"charges": "0/−1", "eV": {"HSE06": 1.36, "HISS": 1.68, "TASK": 0.83, "r²SCAN": 0.88}, "against GaN": {"in the gap": ["HSE06", "HISS", "TASK", "r²SCAN"]}, "in_HSE06": {"both_charges_can_be_the_lowest": true, "mass_weighted_distortion_angstrom_root_u": 1.9, "from the edges of GaN, eV": {"over_valence": 1.36, "under_conduction": 1.85}, "from the edges of Al₀.₅Ga₀.₅N, eV": {"over_valence": 1.69, "under_conduction": 2.46}, "at the fixed atoms of charge 0": {"vertical_level_eV": 1.99, "relaxation_energy_eV": 0.63}, "at the fixed atoms of charge −1": {"vertical_level_eV": 0.82, "relaxation_energy_eV": 0.55}, "eV in a cell of twice the area": 1.36}}, {"charges": "−1/−2", "eV": {"HSE06": 1.74, "HISS": 2.18, "TASK": 1.25, "r²SCAN": 1.29}, "against GaN": {"in the gap": ["HSE06", "HISS", "TASK", "r²SCAN"]}, "in_HSE06": {"both_charges_can_be_the_lowest": true, "mass_weighted_distortion_angstrom_root_u": 1.5, "from the edges of GaN, eV": {"over_valence": 1.74, "under_conduction": 1.47}, "from the edges of Al₀.₅Ga₀.₅N, eV": {"over_valence": 2.06, "under_conduction": 2.09}, "at the fixed atoms of charge −1": {"vertical_level_eV": 2.37, "relaxation_energy_eV": 0.63}, "at the fixed atoms of charge −2": {"vertical_level_eV": 1.2, "relaxation_energy_eV": 0.54}, "eV in a cell of twice the area": 1.79}}, {"charges": "−2/−3", "eV": {"HSE06": 2.16, "HISS": 2.66, "TASK": 1.66, "r²SCAN": 1.67}, "against GaN": {"in the gap": ["HSE06", "HISS", "TASK", "r²SCAN"]}, "in_HSE06": {"both_charges_can_be_the_lowest": true, "mass_weighted_distortion_angstrom_root_u": 1.8, "from the edges of GaN, eV": {"over_valence": 2.16, "under_conduction": 1.05}, "from the edges of Al₀.₅Ga₀.₅N, eV": {"over_valence": 2.48, "under_conduction": 1.67}, "at the fixed atoms of charge −2": {"vertical_level_eV": 2.91, "relaxation_energy_eV": 0.75}, "at the fixed atoms of charge −3": {"vertical_level_eV": 1.58, "relaxation_energy_eV": 0.58}, "eV in a cell of twice the area": 2.16}}], "U = E(q+1) + E(q−1) − 2E(q), in eV, by q": {"+2": {"HSE06": -0.32, "HISS": -0.93, "TASK": -0.77, "r²SCAN": -0.7}, "+1": {"HSE06": 0.02, "HISS": 1.01, "TASK": 0.36, "r²SCAN": 0.34}, "0": {"HSE06": 0.73, "HISS": 0.31, "TASK": 0.87, "r²SCAN": 0.92}, "−1": {"HSE06": 0.38, "HISS": 0.5, "TASK": 0.42, "r²SCAN": 0.41}, "−2": {"HSE06": 0.42, "HISS": 0.48, "TASK": 0.41, "r²SCAN": 0.38}}, "charge_states": [{"charge": "+3", "formation_energy_eV": {"HSE06": 5.59, "HISS": 5.03, "r²SCAN": 7.47}, "in_HSE06": {"net_spin_moment_mu_B": 0, "atoms": [{"atom": "N167", "bonds_angstrom": {"N163": 1.394, "Al179": 1.993, "Ga190": 2.08, "Ga151": 2.135}, "bond_angles_degrees": [98.8, 100.1, 103.6, 109.4, 119.4, 123.9], "iao_charge": -0.56, "iao_charge_in_the_clean_stack": -0.91}, {"atom": "N163", "bonds_angstrom": {"N203": 1.266, "N167": 1.394}, "bond_angles_degrees": [119.6], "iao_charge": 0.1, "iao_charge_in_the_clean_stack": -0.91}, {"atom": "N203", "bonds_angstrom": {"N163": 1.266, "Al215": 1.981, "Al211": 2.075}, "bond_angles_degrees": [112.5, 116.2, 117.6], "iao_charge": -0.43, "iao_charge_in_the_clean_stack": -0.96}, {"atom": "N176", "bonds_angstrom": {"Al180": 1.807, "Al181": 1.815, "Ga160": 1.877}, "bond_angles_degrees": [109.7, 110.8, 117.7], "iao_charge": -1.07, "iao_charge_in_the_clean_stack": -0.96}, {"atom": "Ga147", "bonds_angstrom": {"N139": 1.858, "N143": 1.866, "N135": 1.875}, "bond_angles_degrees": [119.0, 119.1, 120.0], "iao_charge": 0.9, "iao_charge_in_the_clean_stack": 0.85}, {"atom": "Al183", "bonds_angstrom": {"N199": 1.817, "N171": 1.819, "N173": 1.828}, "bond_angles_degrees": [114.9, 115.8, 123.4], "iao_charge": 1.12, "iao_charge_in_the_clean_stack": 1.08}, {"atom": "Ga191", "bonds_angstrom": {"N172": 1.864, "N165": 1.873, "N207": 1.883}, "bond_angles_degrees": [114.1, 117.0, 122.4], "iao_charge": 0.9, "iao_charge_in_the_clean_stack": 0.84}, {"atom": "Ga224", "bonds_angstrom": {"N197": 1.872, "N196": 1.876, "N240": 1.891}, "bond_angles_degrees": [115.7, 115.8, 119.4], "iao_charge": 0.91, "iao_charge_in_the_clean_stack": 0.84}], "distances_across_the_defect_angstrom": {"N163–N203": 1.27, "N167–N163": 1.39, "N167–N203": 2.3, "N163–N176": 2.87, "N167–N176": 3.3, "N203–N176": 3.31}, "new_bonds_angstrom": {"N163–N167": 1.39, "N163–N203": 1.27}, "broken_bonds_angstrom": {"Ga147–N163": 3.73, "N163–Al183": 3.04, "N163–Ga191": 3.78, "N203–Ga224": 2.93}, "largest_move_of_a_host_atom_angstrom": {"within 5 Å": 1.98, "beyond": 0.1}, "localised_orbitals": [{"eV": 1.81, "spin": "both", "filling": 0.0, "share_on_the_near_atoms": 0.82, "largest_shares": {"N163": 0.32, "N203": 0.21, "N167": 0.07, "Ga224": 0.07}}, {"eV": 2.2, "spin": "both", "filling": 0.0, "share_on_the_near_atoms": 0.6, "largest_shares": {"Ga191": 0.22, "Al183": 0.12, "Ga147": 0.11, "N163": 0.08}}], "included_correction_for_periodic_images_eV": 0.79, "near_atoms_angstrom": {"N163": [0.69, 0.18, 0.23], "N203": [0.52, 0.12, 1.48], "N167": [1.52, -0.75, -0.41], "N176": [-1.77, -1.02, -0.62], "Ga151": [1.53, -0.85, -2.54], "Al211": [0.07, 1.9, 2.44], "Ga160": [-1.65, -0.93, -2.5], "Ga190": [1.54, -2.77, 0.06], "Al180": [-3.18, -0.06, -0.05], "Al181": [-1.63, -2.74, -0.05], "N139": [-0.05, -0.01, -3.2], "Al215": [1.78, -1.01, 2.52], "Al179": [3.29, 0.06, 0.04], "Ga224": [-1.9, -1.12, 2.59], "Ga191": [-1.92, 2.91, 0.07], "Al183": [1.94, 2.95, 0.09], "Ga147": [-0.03, 1.84, -3.04], "N207": [-1.54, 2.74, 1.91], "N199": [1.62, 2.77, 1.87], "N196": [-3.24, -0.03, 1.87], "N171": [3.21, 1.84, -0.6], "N197": [-1.63, -2.83, 1.87], "N172": [-3.26, 1.8, -0.62], "N135": [1.59, 2.77, -3.18], "N143": [-1.64, 2.78, -3.2], "N240": [-1.61, -0.96, 4.45], "N165": [-1.55, 4.6, -0.64], "N173": [1.57, 4.6, -0.6]}}, "change of HSE06's formation energy in a cell of twice the area, eV": 0.09, "higher_forms_without_the_electronic_search": {"r²SCAN": [{"eV_higher": 0.38, "net_spin_moment_mu_B": 0, "new_bonds_angstrom": {"N163–N167": 1.57, "N163–N176": 1.63, "N163–N203": 1.57}, "broken_bonds_angstrom": {"Ga147–N163": 3.68, "N163–Al183": 3.63, "N163–Ga191": 3.61}}]}}, {"charge": "+2", "formation_energy_eV": {"HSE06": 6.53, "HISS": 6.31, "r²SCAN": 7.78}, "in_HSE06": {"net_spin_moment_mu_B": 1, "atoms": [{"atom": "N167", "bonds_angstrom": {"N163": 1.447, "Al179": 1.954, "Ga190": 2.048, "Ga151": 2.129}, "bond_angles_degrees": [99.0, 100.4, 102.8, 109.6, 119.0, 124.2], "iao_charge": -0.57, "iao_charge_in_the_clean_stack": -0.91}, {"atom": "N163", "bonds_angstrom": {"N203": 1.43, "N167": 1.447}, "bond_angles_degrees": [118.3], "iao_charge": -0.06, "iao_charge_in_the_clean_stack": -0.91}, {"atom": "N203", "bonds_angstrom": {"N163": 1.43, "Al215": 1.942, "Al211": 1.997, "Ga224": 2.218}, "bond_angles_degrees": [100.3, 104.6, 106.3, 109.3, 111.1, 124.6], "iao_charge": -0.6, "iao_charge_in_the_clean_stack": -0.96}, {"atom": "N176", "bonds_angstrom": {"Al180": 1.808, "Al181": 1.816, "Ga160": 1.866}, "bond_angles_degrees": [110.5, 111.7, 118.7], "iao_charge": -1.06, "iao_charge_in_the_clean_stack": -0.96}, {"atom": "Ga147", "bonds_angstrom": {"N139": 1.858, "N143": 1.867, "N135": 1.876}, "bond_angles_degrees": [118.8, 118.9, 119.9], "iao_charge": 0.9, "iao_charge_in_the_clean_stack": 0.85}, {"atom": "Al183", "bonds_angstrom": {"N199": 1.815, "N171": 1.822, "N173": 1.846}, "bond_angles_degrees": [114.2, 116.4, 120.8], "iao_charge": 1.11, "iao_charge_in_the_clean_stack": 1.08}, {"atom": "Ga191", "bonds_angstrom": {"N172": 1.869, "N165": 1.878, "N207": 1.879}, "bond_angles_degrees": [114.0, 118.3, 121.0], "iao_charge": 0.89, "iao_charge_in_the_clean_stack": 0.84}], "distances_across_the_defect_angstrom": {"N163–N203": 1.43, "N167–N163": 1.45, "N167–N203": 2.47, "N163–N176": 2.87, "N203–N176": 3.28, "N167–N176": 3.31}, "new_bonds_angstrom": {"N163–N167": 1.45, "N163–N203": 1.43}, "broken_bonds_angstrom": {"Ga147–N163": 3.74, "N163–Al183": 2.97, "N163–Ga191": 3.68}, "largest_move_of_a_host_atom_angstrom": {"within 5 Å": 1.96, "beyond": 0.1}, "hirshfeld_spins": {"N163": 0.59, "N167": 0.1, "N203": 0.09}, "hyperfine_couplings_MHz": [{"atom": "Ga224", "isotope": "Ga-69", "isotropic": 183.4, "principal_values": [168.4, 168.7, 213.0]}, {"atom": "N163", "isotope": "N-14", "isotropic": 54.3, "principal_values": [16.0, 16.3, 130.4]}, {"atom": "Al179", "isotope": "Al-27", "isotropic": 50.3, "principal_values": [46.5, 47.1, 57.2]}, {"atom": "N167", "isotope": "N-14", "isotropic": 0.6, "principal_values": [-4.7, -3.9, 10.4]}], "localised_orbitals": [{"eV": -0.35, "spin": "up", "filling": 1.0, "share_on_the_near_atoms": 0.65, "largest_shares": {"N176": 0.29, "N163": 0.1, "N203": 0.09, "N167": 0.06}}, {"eV": -0.18, "spin": "down", "filling": 1.0, "share_on_the_near_atoms": 0.77, "largest_shares": {"N176": 0.6}}, {"eV": -0.01, "spin": "up", "filling": 1.0, "share_on_the_near_atoms": 0.82, "largest_shares": {"N176": 0.28, "N163": 0.26, "N203": 0.08, "N167": 0.08}}, {"eV": 2.4, "spin": "up", "filling": 0.0, "share_on_the_near_atoms": 0.59, "largest_shares": {"Ga191": 0.21, "Al183": 0.14, "Ga147": 0.13, "N163": 0.06}}, {"eV": 2.42, "spin": "down", "filling": 0.0, "share_on_the_near_atoms": 0.6, "largest_shares": {"Ga191": 0.2, "Al183": 0.14, "Ga147": 0.12, "N163": 0.07}}, {"eV": 2.73, "spin": "down", "filling": 0.0, "share_on_the_near_atoms": 0.85, "largest_shares": {"N163": 0.47, "N167": 0.08, "N203": 0.08}}], "included_correction_for_periodic_images_eV": 0.35, "near_atoms_angstrom": {"N163": [0.61, 0.21, 0.29], "N203": [0.28, 0.01, 1.66], "N167": [1.48, -0.74, -0.36], "N176": [-1.8, -1.05, -0.64], "Ga224": [-1.58, -0.96, 2.39], "Ga151": [1.51, -0.86, -2.48], "Al211": [0.07, 1.83, 2.46], "Ga190": [1.51, -2.75, 0.07], "Ga160": [-1.67, -0.94, -2.49], "N139": [-0.06, -0.02, -3.19], "Al180": [-3.2, -0.06, -0.04], "Al181": [-1.64, -2.76, -0.05], "Al215": [1.72, -0.97, 2.53], "Al179": [3.22, 0.04, 0.05], "Al183": [1.89, 2.89, 0.1], "Ga191": [-1.92, 2.89, 0.09], "Ga147": [-0.04, 1.83, -3.02], "N207": [-1.53, 2.74, 1.92], "N199": [1.61, 2.75, 1.89], "N171": [3.2, 1.83, -0.59], "N172": [-3.26, 1.8, -0.62], "N135": [1.58, 2.77, -3.18], "N143": [-1.64, 2.77, -3.2], "N173": [1.55, 4.56, -0.59], "N165": [-1.56, 4.59, -0.63]}}, "change of HSE06's formation energy in a cell of twice the area, eV": 0.09, "higher_forms_without_the_electronic_search": {"r²SCAN": [{"eV_higher": 0.22, "net_spin_moment_mu_B": 1, "new_bonds_angstrom": {"N163–N167": 1.42, "N163–N203": 1.31}, "broken_bonds_angstrom": {"Ga147–N163": 3.5, "N163–Al183": 3.07, "N163–Ga191": 3.53, "N203–Ga224": 2.7}}, {"eV_higher": 0.37, "net_spin_moment_mu_B": 1, "new_bonds_angstrom": {"N163–N167": 1.26}, "broken_bonds_angstrom": {"N163–Ga191": 3.36, "N167–Ga190": 3.39}}]}}, {"charge": "+1", "formation_energy_eV": {"HSE06": 7.14, "HISS": 6.67, "r²SCAN": 7.4}, "in_HSE06": {"net_spin_moment_mu_B": 0, "atoms": [{"atom": "N167", "bonds_angstrom": {"Al179": 1.897, "Ga190": 1.942, "Ga151": 1.948}, "bond_angles_degrees": [113.4, 115.6, 118.2], "iao_charge": -0.63, "iao_charge_in_the_clean_stack": -0.91}, {"atom": "N163", "bonds_angstrom": {"Al183": 1.896, "Ga191": 1.942, "Ga147": 1.951}, "bond_angles_degrees": [113.3, 115.6, 118.4], "iao_charge": -0.63, "iao_charge_in_the_clean_stack": -0.91}, {"atom": "N203", "bonds_angstrom": {"Al211": 1.917, "Al215": 1.919, "Ga224": 1.965}, "bond_angles_degrees": [115.8, 116.0, 117.8], "iao_charge": -0.67, "iao_charge_in_the_clean_stack": -0.96}, {"atom": "N176", "bonds_angstrom": {"Al181": 1.904, "Al180": 1.904, "Ga160": 1.959}, "bond_angles_degrees": [113.9, 114.0, 120.3], "iao_charge": -0.68, "iao_charge_in_the_clean_stack": -0.96}], "distances_across_the_defect_angstrom": {"N163–N203": 3.54, "N167–N203": 3.55, "N203–N176": 3.59, "N167–N163": 3.61, "N167–N176": 3.69, "N163–N176": 3.7}, "largest_move_of_a_host_atom_angstrom": {"within 5 Å": 0.28, "beyond": 0.02}, "hirshfeld_spins": {"N167": -0.75, "N163": 0.75, "N176": 0.74, "N203": -0.74}, "localised_orbitals": [{"eV": 1.2, "spin": "up", "filling": 0.0, "share_on_the_near_atoms": 0.81, "largest_shares": {"N203": 0.36, "N167": 0.33}}, {"eV": 1.24, "spin": "down", "filling": 0.0, "share_on_the_near_atoms": 0.83, "largest_shares": {"N176": 0.39, "N163": 0.31}}, {"eV": 1.66, "spin": "down", "filling": 0.0, "share_on_the_near_atoms": 0.83, "largest_shares": {"N163": 0.4, "N176": 0.32}}], "included_correction_for_periodic_images_eV": 0.1, "near_atoms_angstrom": {"N203": [0.03, 0.02, 2.18], "N163": [0.03, 2.1, -0.69], "N167": [1.84, -1.03, -0.69], "N176": [-1.86, -1.08, -0.67], "Ga224": [-1.64, -0.95, 2.54], "Al215": [1.65, -0.95, 2.54], "Al211": [0.0, 1.9, 2.54], "N139": [-0.01, -0.01, -3.18], "Ga160": [-1.61, -0.93, -2.61], "Ga147": [0.0, 1.84, -2.62], "Ga151": [1.59, -0.92, -2.63], "Ga191": [-1.64, 2.77, 0.02], "Ga190": [1.59, -2.81, 0.02], "Al179": [3.24, 0.03, 0.01], "Al183": [1.65, 2.79, 0.01], "Al180": [-3.25, 0.03, 0.01], "Al181": [-1.6, -2.83, 0.01]}}, "change of HSE06's formation energy in a cell of twice the area, eV": 0.0, "higher_forms_without_the_electronic_search": {"r²SCAN": [{"eV_higher": 1.02, "net_spin_moment_mu_B": 0, "new_bonds_angstrom": {"N163–N167": 1.25}, "broken_bonds_angstrom": {"N163–Ga191": 3.35, "N167–Ga190": 3.39}}, {"eV_higher": 1.16, "net_spin_moment_mu_B": 2, "new_bonds_angstrom": {"N163–N167": 1.46, "N163–N203": 1.45}, "broken_bonds_angstrom": {"Ga147–N163": 3.46, "N163–Al183": 2.87, "N163–Ga191": 3.47}}, {"eV_higher": 1.27, "net_spin_moment_mu_B": 0}]}}, {"charge": "0", "formation_energy_eV": {"HSE06": 7.77, "HISS": 8.03, "r²SCAN": 7.36}, "in_HSE06": {"net_spin_moment_mu_B": 3, "atoms": [{"atom": "N167", "bonds_angstrom": {"Al179": 1.876, "Ga190": 1.923, "Ga151": 1.926}, "bond_angles_degrees": [112.5, 114.8, 117.5], "iao_charge": -0.71, "iao_charge_in_the_clean_stack": -0.91}, {"atom": "N163", "bonds_angstrom": {"Al183": 1.877, "Ga191": 1.922, "Ga147": 1.927}, "bond_angles_degrees": [112.6, 114.8, 117.5], "iao_charge": -0.7, "iao_charge_in_the_clean_stack": -0.91}, {"atom": "N203", "bonds_angstrom": {"Al215": 1.885, "Al211": 1.885, "Ga224": 1.933}, "bond_angles_degrees": [115.1, 115.1, 117.1], "iao_charge": -0.8, "iao_charge_in_the_clean_stack": -0.96}, {"atom": "N176", "bonds_angstrom": {"Al180": 1.884, "Al181": 1.885, "Ga160": 1.935}, "bond_angles_degrees": [113.4, 113.4, 119.7], "iao_charge": -0.75, "iao_charge_in_the_clean_stack": -0.96}], "distances_across_the_defect_angstrom": {"N167–N203": 3.44, "N163–N203": 3.44, "N203–N176": 3.5, "N167–N163": 3.52, "N167–N176": 3.61, "N163–N176": 3.62}, "largest_move_of_a_host_atom_angstrom": {"within 5 Å": 0.24, "beyond": 0.02}, "hirshfeld_spins": {"N176": 0.62, "N163": 0.62, "N167": 0.61, "N203": 0.54}, "hyperfine_couplings_MHz": [{"atom": "N163", "isotope": "N-14", "isotropic": 11.7, "principal_values": [0.8, 1.0, 33.3]}, {"atom": "N167", "isotope": "N-14", "isotropic": 11.8, "principal_values": [0.9, 1.1, 33.2]}, {"atom": "N176", "isotope": "N-14", "isotropic": 10.3, "principal_values": [-0.7, -0.5, 32.1]}, {"atom": "N203", "isotope": "N-14", "isotropic": 10.8, "principal_values": [1.2, 1.4, 29.8]}], "localised_orbitals": [{"eV": 0.42, "spin": "down", "filling": 1.0, "share_on_the_near_atoms": 0.77, "largest_shares": {"N203": 0.22, "N167": 0.16, "N163": 0.15, "N176": 0.14}}, {"eV": 1.77, "spin": "down", "filling": 0.0, "share_on_the_near_atoms": 0.83, "largest_shares": {"N176": 0.44, "N203": 0.13, "N167": 0.1}}, {"eV": 1.85, "spin": "down", "filling": 0.0, "share_on_the_near_atoms": 0.83, "largest_shares": {"N203": 0.34, "N163": 0.28, "N176": 0.07}}, {"eV": 1.89, "spin": "down", "filling": 0.0, "share_on_the_near_atoms": 0.83, "largest_shares": {"N167": 0.41, "N163": 0.23, "N176": 0.06}}], "included_correction_for_periodic_images_eV": 0.0, "near_atoms_angstrom": {"N203": [0.03, 0.02, 2.11], "N167": [1.79, -1.0, -0.67], "N163": [0.03, 2.05, -0.67], "N176": [-1.82, -1.05, -0.66], "Ga224": [-1.61, -0.93, 2.5], "Al211": [0.01, 1.86, 2.51], "Al215": [1.61, -0.93, 2.51], "Ga151": [1.58, -0.92, -2.58], "Ga147": [0.0, 1.83, -2.58], "Ga160": [-1.6, -0.92, -2.57], "N139": [-0.01, -0.01, -3.19], "Ga191": [-1.62, 2.75, 0.02], "Ga190": [1.58, -2.78, 0.02], "Al179": [3.21, 0.02, 0.01], "Al183": [1.63, 2.77, 0.01], "Al180": [-3.22, 0.02, 0.01], "Al181": [-1.59, -2.8, 0.01]}}, "change of HSE06's formation energy in a cell of twice the area, eV": 0.0, "higher_forms_without_the_electronic_search": {"HSE06": [{"eV_higher": 0.08, "net_spin_moment_mu_B": 1}], "r²SCAN": [{"eV_higher": 0.14, "net_spin_moment_mu_B": 1}]}}, {"charge": "−1", "formation_energy_eV": {"HSE06": 9.13, "HISS": 9.71, "r²SCAN": 8.25}, "in_HSE06": {"net_spin_moment_mu_B": 2, "atoms": [{"atom": "N167", "bonds_angstrom": {"Al179": 1.881, "Ga190": 1.93, "Ga151": 1.933}, "bond_angles_degrees": [113.2, 115.7, 119.6], "iao_charge": -0.64, "iao_charge_in_the_clean_stack": -0.91}, {"atom": "N163", "bonds_angstrom": {"Al183": 1.811, "Ga191": 1.872, "Ga147": 1.877}, "bond_angles_degrees": [109.3, 113.2, 116.7], "iao_charge": -0.95, "iao_charge_in_the_clean_stack": -0.91}, {"atom": "N203", "bonds_angstrom": {"Al215": 1.895, "Al211": 1.897, "Ga224": 1.946}, "bond_angles_degrees": [116.6, 116.6, 118.7], "iao_charge": -0.69, "iao_charge_in_the_clean_stack": -0.96}, {"atom": "N176", "bonds_angstrom": {"Al181": 1.811, "Al180": 1.817, "Ga160": 1.874}, "bond_angles_degrees": [110.9, 111.8, 119.4], "iao_charge": -1.04, "iao_charge_in_the_clean_stack": -0.96}], "distances_across_the_defect_angstrom": {"N163–N203": 3.42, "N203–N176": 3.49, "N167–N163": 3.5, "N163–N176": 3.54, "N167–N203": 3.54, "N167–N176": 3.61}, "largest_move_of_a_host_atom_angstrom": {"within 5 Å": 0.26, "beyond": 0.03}, "hirshfeld_spins": {"N167": 0.72, "N203": 0.7}, "hyperfine_couplings_MHz": [{"atom": "N167", "isotope": "N-14", "isotropic": 17.0, "principal_values": [-2.1, -1.7, 54.9]}, {"atom": "N203", "isotope": "N-14", "isotropic": 15.9, "principal_values": [-2.7, -2.5, 52.9]}, {"atom": "N163", "isotope": "N-14", "isotropic": 6.0, "principal_values": [3.1, 3.4, 11.4]}, {"atom": "N176", "isotope": "N-14", "isotropic": 2.3, "principal_values": [0.8, 1.0, 5.1]}], "localised_orbitals": [{"eV": 0.43, "spin": "up", "filling": 1.0, "share_on_the_near_atoms": 0.69, "largest_shares": {"N163": 0.35, "N176": 0.2}}, {"eV": 0.44, "spin": "down", "filling": 1.0, "share_on_the_near_atoms": 0.73, "largest_shares": {"N176": 0.28, "N163": 0.23, "N203": 0.06, "N167": 0.05}}, {"eV": 0.76, "spin": "up", "filling": 1.0, "share_on_the_near_atoms": 0.78, "largest_shares": {"N176": 0.43, "N163": 0.23}}, {"eV": 1.07, "spin": "down", "filling": 1.0, "share_on_the_near_atoms": 0.8, "largest_shares": {"N163": 0.34, "N176": 0.34}}, {"eV": 2.17, "spin": "down", "filling": 0.0, "share_on_the_near_atoms": 0.82, "largest_shares": {"N203": 0.37, "N167": 0.23, "N163": 0.09}}, {"eV": 2.51, "spin": "down", "filling": 0.0, "share_on_the_near_atoms": 0.83, "largest_shares": {"N167": 0.45, "N203": 0.28}}], "included_correction_for_periodic_images_eV": 0.1, "near_atoms_angstrom": {"N163": [0.06, 1.99, -0.61], "N176": [-1.78, -1.04, -0.61], "N203": [0.03, 0.02, 2.18], "N167": [1.84, -1.02, -0.69], "Ga147": [0.0, 1.82, -2.48], "Ga160": [-1.59, -0.93, -2.47], "Ga224": [-1.63, -0.94, 2.48], "Al211": [0.0, 1.89, 2.49], "Ga191": [-1.56, 2.71, -0.01], "Al215": [1.63, -0.94, 2.52], "Al180": [-3.16, -0.02, -0.02], "Ga151": [1.57, -0.91, -2.6], "Al183": [1.58, 2.76, -0.01], "N139": [-0.01, -0.01, -3.19], "Al181": [-1.62, -2.75, -0.02], "Ga190": [1.56, -2.8, 0.02], "Al179": [3.22, 0.05, 0.01]}}, "change of HSE06's formation energy in a cell of twice the area, eV": -0.01, "higher_forms_without_the_electronic_search": {"r²SCAN": [{"eV_higher": 0.68, "net_spin_moment_mu_B": 0}, {"eV_higher": 2.11, "net_spin_moment_mu_B": 0, "new_bonds_angstrom": {"N163–N173": 1.72}, "broken_bonds_angstrom": {"N173–Ga186": 2.98}}, {"eV_higher": 2.25, "net_spin_moment_mu_B": 0, "new_bonds_angstrom": {"N167–Al215": 1.99}, "broken_bonds_angstrom": {"Al215–N231": 2.65}}]}}, {"charge": "−2", "formation_energy_eV": {"HSE06": 10.87, "HISS": 11.89, "r²SCAN": 9.54}, "in_HSE06": {"net_spin_moment_mu_B": 1, "atoms": [{"atom": "N167", "bonds_angstrom": {"Al179": 1.88, "Ga151": 1.928, "Ga190": 1.929}, "bond_angles_degrees": [114.2, 116.6, 119.0], "iao_charge": -0.63, "iao_charge_in_the_clean_stack": -0.91}, {"atom": "N163", "bonds_angstrom": {"Al183": 1.8, "Ga147": 1.851, "Ga191": 1.86}, "bond_angles_degrees": [111.2, 115.2, 116.4], "iao_charge": -0.98, "iao_charge_in_the_clean_stack": -0.91}, {"atom": "N203", "bonds_angstrom": {"Al215": 1.806, "Al211": 1.818, "Ga224": 1.866}, "bond_angles_degrees": [116.2, 116.9, 119.2], "iao_charge": -1.05, "iao_charge_in_the_clean_stack": -0.96}, {"atom": "N176", "bonds_angstrom": {"Al181": 1.806, "Al180": 1.811, "Ga160": 1.856}, "bond_angles_degrees": [112.4, 113.3, 119.3], "iao_charge": -1.05, "iao_charge_in_the_clean_stack": -0.96}], "distances_across_the_defect_angstrom": {"N163–N203": 3.5, "N167–N163": 3.54, "N203–N176": 3.55, "N167–N203": 3.56, "N163–N176": 3.6, "N167–N176": 3.65}, "largest_move_of_a_host_atom_angstrom": {"within 5 Å": 0.27, "beyond": 0.04}, "hirshfeld_spins": {"N167": 0.74}, "hyperfine_couplings_MHz": [{"atom": "N167", "isotope": "N-14", "isotropic": 34.7, "principal_values": [-4.0, -3.5, 111.8]}, {"atom": "Ga151", "isotope": "Ga-69", "isotropic": -101.0, "principal_values": [-106.4, -102.6, -94.0]}, {"atom": "Ga190", "isotope": "Ga-69", "isotropic": -103.6, "principal_values": [-105.4, -104.3, -101.2]}, {"atom": "Al179", "isotope": "Al-27", "isotropic": -30.2, "principal_values": [-31.8, -31.1, -27.8]}], "localised_orbitals": [{"eV": 1.27, "spin": "up", "filling": 1.0, "share_on_the_near_atoms": 0.8, "largest_shares": {"N176": 0.45, "N163": 0.13, "N203": 0.11}}, {"eV": 1.33, "spin": "down", "filling": 1.0, "share_on_the_near_atoms": 0.8, "largest_shares": {"N176": 0.45, "N203": 0.13, "N163": 0.11}}, {"eV": 1.33, "spin": "up", "filling": 1.0, "share_on_the_near_atoms": 0.78, "largest_shares": {"N163": 0.34, "N203": 0.33}}, {"eV": 1.42, "spin": "down", "filling": 1.0, "share_on_the_near_atoms": 0.79, "largest_shares": {"N163": 0.36, "N203": 0.32}}, {"eV": 2.73, "spin": "down", "filling": 0.0, "share_on_the_near_atoms": 0.83, "largest_shares": {"N167": 0.68}}], "included_correction_for_periodic_images_eV": 0.38, "near_atoms_angstrom": {"N163": [0.05, 2.02, -0.66], "N176": [-1.81, -1.06, -0.64], "N203": [0.05, 0.01, 2.2], "N167": [1.84, -1.03, -0.69], "Ga224": [-1.56, -0.91, 2.46], "Al211": [0.01, 1.8, 2.5], "Ga160": [-1.6, -0.93, -2.48], "Ga147": [0.0, 1.83, -2.5], "Ga191": [-1.55, 2.71, 0.0], "Al215": [1.57, -0.9, 2.54], "Al180": [-3.16, -0.03, -0.02], "Ga151": [1.56, -0.91, -2.6], "Al183": [1.56, 2.76, -0.01], "Al181": [-1.62, -2.74, -0.01], "Ga190": [1.56, -2.79, 0.04], "N139": [-0.02, 0.0, -3.2], "Al179": [3.21, 0.04, 0.03]}}, "change of HSE06's formation energy in a cell of twice the area, eV": 0.04, "higher_forms_without_the_electronic_search": {"r²SCAN": [{"eV_higher": 0.06, "net_spin_moment_mu_B": 1}]}}, {"charge": "−3", "formation_energy_eV": {"HSE06": 13.03, "HISS": 14.55, "r²SCAN": 11.21}, "in_HSE06": {"net_spin_moment_mu_B": 0, "atoms": [{"atom": "N167", "bonds_angstrom": {"Al179": 1.795, "Ga151": 1.847, "Ga190": 1.847}, "bond_angles_degrees": [112.2, 114.8, 117.9], "iao_charge": -0.99, "iao_charge_in_the_clean_stack": -0.91}, {"atom": "N163", "bonds_angstrom": {"Al183": 1.796, "Ga191": 1.846, "Ga147": 1.847}, "bond_angles_degrees": [112.3, 114.9, 117.7], "iao_charge": -0.99, "iao_charge_in_the_clean_stack": -0.91}, {"atom": "N203", "bonds_angstrom": {"Al215": 1.81, "Al211": 1.811, "Ga224": 1.858}, "bond_angles_degrees": [118.1, 118.3, 120.5], "iao_charge": -1.05, "iao_charge_in_the_clean_stack": -0.96}, {"atom": "N176", "bonds_angstrom": {"Al180": 1.802, "Al181": 1.803, "Ga160": 1.853}, "bond_angles_degrees": [113.0, 113.0, 120.5], "iao_charge": -1.05, "iao_charge_in_the_clean_stack": -0.96}], "distances_across_the_defect_angstrom": {"N167–N163": 3.52, "N167–N203": 3.58, "N163–N203": 3.59, "N167–N176": 3.61, "N163–N176": 3.62, "N203–N176": 3.63}, "largest_move_of_a_host_atom_angstrom": {"within 5 Å": 0.34, "beyond": 0.05}, "localised_orbitals": [{"eV": 0.91, "spin": "both", "filling": 1.0, "share_on_the_near_atoms": 0.7, "largest_shares": {"N203": 0.18, "N176": 0.15, "N167": 0.14, "N163": 0.13}}, {"eV": 1.62, "spin": "both", "filling": 1.0, "share_on_the_near_atoms": 0.78, "largest_shares": {"N203": 0.35, "N176": 0.27}}, {"eV": 1.71, "spin": "both", "filling": 1.0, "share_on_the_near_atoms": 0.79, "largest_shares": {"N163": 0.24, "N176": 0.23, "N203": 0.11, "N167": 0.11}}, {"eV": 1.81, "spin": "both", "filling": 1.0, "share_on_the_near_atoms": 0.8, "largest_shares": {"N167": 0.38, "N163": 0.28}}], "included_correction_for_periodic_images_eV": 0.85, "near_atoms_angstrom": {"N167": [1.79, -1.0, -0.65], "N163": [0.04, 2.05, -0.65], "N176": [-1.82, -1.06, -0.63], "N203": [0.03, 0.02, 2.3], "Ga224": [-1.57, -0.91, 2.46], "Ga160": [-1.59, -0.92, -2.46], "Ga151": [1.57, -0.91, -2.48], "Ga147": [0.0, 1.82, -2.48], "Al211": [0.0, 1.82, 2.51], "Al215": [1.57, -0.91, 2.51], "Ga191": [-1.56, 2.72, 0.0], "Ga190": [1.58, -2.71, 0.0], "Al179": [3.15, -0.02, -0.01], "Al183": [1.56, 2.74, -0.01], "Al180": [-3.17, -0.03, -0.02], "Al181": [-1.61, -2.74, -0.02], "N139": [-0.01, -0.01, -3.19]}}, "change of HSE06's formation energy in a cell of twice the area, eV": 0.05}], "charges_tried_and_not_held": {"r²SCAN": {"+4": "a hole lay in the stack's own filled states, wholly or in part"}}, "agreement_of_the_functionals": {"formation_energies_of_one_sign": "7 of 7"}, "run_times": ["r²SCAN relaxation in our DFT code, 2 runs (319 to 320 atoms): 85 to 395 s each on 16 vCPUs (AMD EPYC, AMD EPYC 9755).", "search of the defect's forms with the learned potential PET-MAD, 2 runs (319 atoms): 603 to 613 s each on 16 vCPUs (AMD EPYC).", "r²SCAN single point with a search for lower states in our DFT code (320 atoms): 108 s on 32 vCPUs (AMD EPYC).", "r²SCAN rough single points on the proposed forms in our DFT code, 5 runs (319 atoms): 273 to 672 s each on 16 vCPUs (AMD EPYC 9755, Intel Xeon).", "r²SCAN relaxation in our DFT code, 53 runs (319 atoms): 12 to 74 s each on one H100.", "relaxations with a learned potential, and not DFT, 14 runs (319 atoms): 5 to 17 s each on one shared H100.", "r²SCAN single point with a search for lower states in our DFT code, 8 runs (319 atoms): 15 to 50 s each on one H100.", "HSE06 relaxation in our DFT code (320 atoms): 271 s on 32 vCPUs (AMD EPYC).", "HSE06 single point with a search for lower states in our DFT code (320 atoms): 49 s on one H200.", "HSE06 relaxation in our DFT code, 15 runs (319 to 639 atoms): 22 to 121 s each on one H100.", "HSE06 single point with a search for lower states in our DFT code, 18 runs (319 atoms): 50 to 268 s each on one H100.", "HISS single point with a search for lower states in our DFT code, 7 runs (319 atoms): 63 to 286 s each on one H100.", "HISS single point with a search for lower states in our DFT code (320 atoms): 75 s on one H200.", "TASK single point with a search for lower states in our DFT code, 7 runs (319 atoms): 15 to 52 s each on one H100.", "TASK single point with a search for lower states in our DFT code (320 atoms): 121 s on 32 vCPUs (AMD EPYC).", "HSE06 relaxation in our DFT code (640 atoms): 41 s on one H200."]}